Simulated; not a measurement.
{"material": "amorphous Al₆₄B₂₁Zr₁₅ oxynitride with 14% N", "nominal_atomic_percent": {"Al": 25.89, "B": 8.5, "N": 8.34, "O": 51.21, "Zr": 6.07}, "how_its_cells_were_made": "The learned potential PET-MAD-S 1.6 cooled 6 melts of about 100 atoms (starting temperature 3500 to 4200 K) at 96 to 120 K/ps, with its pressure corrected to DFT's, to 45% of their starting temperature, and then to 300 K in a few ps. VASP, in r²SCAN+rVV10 without spin, then relaxed each glass's atoms and volume at 0 K. Springs kept the hot anions from pairing. So fast a quench leaves more disorder than a real glass has, and the composition may really crystallise or unmix.", "caution": "Some of these results are doubtful; see the notes after them.", "cells": 6, "density": {"method": "The volume that VASP's r²SCAN+rVV10 gave after the learned potential's quench.", "known_error": "It was 4% from the measured density (root mean square) in 45 oxide glasses and dense films.", "g_per_cm3": 3.41}, "thermal_conductivity": {"method": "Calculated by the harmonic theory of Allen and Feldman, in r²SCAN+rVV10 without spin, by our plane-wave PAW DFT code. That relaxed each cell's atoms again at its volume, to 0.003 eV/Å, and found its force constants by perturbation theory, at 500 eV and Γ. They were interpolated to 4×4×4 wavevectors, with the long-ranged forces of the Born charges. A mode's diffusivity sums its couplings to the others by the heat flux, and we gave that sum's delta function a Gaussian's standard deviation of 1.5 to 1.6 meV, which is four spacings of the lower half of the modes. The modes have Bose–Einstein statistics, and the structure is frozen at every temperature. Anharmonicity, the long free paths of sound waves, any electrons' heat and a film's interfaces are left out.", "known_error": "It usually reads low, and it failed its check on films. For about 55 bulk oxide glasses at room temperature, it gave a median 0.8 of the measured value, and 0.65 to 1.1 for eight in ten. About a quarter of those were measured as diffusivities, which we multiplied by our own heat capacities. For 19 oxide and nitride films the median was 0.8 too, but that range was 0.5 to 1.6, and it predicted the changes between one laboratory's films no better than assuming none. In–Zn and In–Ga–Zn oxides read 0.45 to 0.75, and no oxide of Hf or Zr could be checked. Other temperatures are nearly unchecked, and the cold values can be much lower still, as Si₃N₄'s was at 100 K.", "numerical_tests": "In tests on three to fourteen oxide cells each, other k-points, a higher cutoff or HSE06 moved the value at 300 K by under 2%. Twice the atoms moved Al₂O₃'s by 2%, and SiO₂'s by −1 ± 8%. VASP's force constants, with our own sum, agreed within 3% in two cells.", "cautions": ["Some of these results are doubtful; see the notes after them."], "at_300_k_w_per_m_k": 1.12, "its_standard_error_over_the_cells": 0.03, "by_cell_at_300_k_w_per_m_k": {"1": 1.14, "2": 1.1, "3": 1.1, "4": 1.02, "5": 1.25, "6": 1.12}, "thermal_diffusivity_at_300_k_mm2_per_s": 0.476, "by_temperature_w_per_m_k": {"100 K": 0.465, "150 K": 0.707, "200 K": 0.889, "250 K": 1.02, "300 K": 1.12, "400 K": 1.25, "500 K": 1.32, "600 K": 1.37}, "notes_on_the_results": {"cautions": ["In cell 5, some interpolated modes away from Γ are imaginary, and are left out."]}}, "minimum_thermal_conductivity": {"method": "Cahill and Pohl's formula, for comparison, with the speeds of sound from Voigt's averages of VASP's r²SCAN+rVV10 elastic constants. For those a learned potential proposed how the ions follow a strain.", "known_error": "For about 75 oxides and nitrides, the value at 300 K was a median 1.0 times the measured one, and 0.7 to 1.6 for eight in ten. Such cells' Young's moduli average about a fifth under the measured ones, so the speeds are probably a tenth low.", "longitudinal_and_transverse_speeds_km_per_s": [7.16, 3.92], "at_300_k_w_per_m_k": 1.3, "at_high_temperature_w_per_m_k": 1.7}, "thermodynamics": {"method": "Our harmonic sums over the same r²SCAN+rVV10 modes of our DFT code, at constant volume.", "known_error": "They weren't checked against measurements. They leave out anharmonicity, expansion, the glass transition and the configurational entropy.", "heat_capacity_j_per_g_k": {"100 K": 0.212, "150 K": 0.362, "200 K": 0.493, "250 K": 0.602, "300 K": 0.689, "400 K": 0.813, "500 K": 0.891, "600 K": 0.943}, "vibrational_entropy_at_300_k_j_per_k_and_mole_of_atoms": 13.5, "zero_point_energy_mev_per_atom": 95.8}, "vibrations": {"method": "Our sums over the same harmonic r²SCAN+rVV10 modes and Allen–Feldman diffusivities of our DFT code, with the cells pooled. A participation ratio is 1 where all atoms share a mode's energy equally.", "known_error": "They weren't checked against measurements. In four cells of various glasses, VASP's wavenumbers agreed within about 5 cm⁻¹ (root mean square). So small a cell describes the lowest band poorly, and overstates a localised mode's participation ratio.", "columns": ["per cent of the modes", "their mean diffusivity in mm²/s", "per cent of the conductivity at 300 K", "their mean participation ratio at Γ", "per cent of the infrared intensity at Γ, by the Born charges of every cell"], "by_wavenumber_per_cm": {"0 to 100": [3.2, 1.025, 10.9, 0.27, 0.5], "100 to 200": [11.4, 0.635, 23.0, 0.37, 2.0], "200 to 300": [14.1, 0.55, 23.0, 0.46, 4.9], "300 to 400": [13.3, 0.477, 16.9, 0.46, 7.9], "400 to 500": [11.7, 0.4, 10.8, 0.42, 10.9], "500 to 600": [10.6, 0.325, 6.7, 0.38, 12.7], "600 to 700": [10.4, 0.251, 4.1, 0.33, 16.5], "700 to 800": [9.2, 0.24, 2.8, 0.27, 12.8], "800 to 900": [6.4, 0.226, 1.4, 0.18, 7.7], "900 to 1000": [3.3, 0.109, 0.3, 0.09, 3.9], "1000 to 1100": [1.4, 0.035, 0.0, 0.05, 1.6], "1100 to 1200": [1.2, 0.071, 0.0, 0.04, 3.2], "1200 to 1300": [1.3, 0.093, 0.0, 0.04, 4.4], "1300 to 1400": [1.2, 0.069, 0.0, 0.03, 4.6], "1400 to 1500": [0.9, 0.09, 0.0, 0.03, 4.5], "1500 to 1600": [0.2, 0.043, 0.0, 0.02, 0.7], "1700 to 1800": [0.1, 0.054, 0.0, 0.02, 0.4], "1800 to 1900": [0.1, 0.026, 0.0, 0.02, 0.7]}}, "dielectric_response": {"method": "Perturbation theory in r²SCAN+rVV10 by our DFT code, on a shifted 2×2×2 mesh, with the ions' part from the harmonic modes at Γ. One soft mode can dominate that part in a cell, so these are medians over every cell.", "known_error": "These weren't themselves checked against measurements. In 356 oxide cells both constants were a median 2% above those of a method in VASP, whose static constant erred by about 25% against measured oxides. That one was 1.6 to 1.8 times too high for five of nine films with much La or Zr, and only 0.4 to 0.6 of the four highest measured constants, those of Nb₂O₅, SrTa₂O₆, LaLuO₃ and a bismuth borate.", "electronic_dielectric_constant": 3.26, "static_dielectric_constant": 9.9, "mean_born_charges_e": {"Al": 2.84, "B": 2.13, "N": -2.22, "O": -1.96, "Zr": 4.56}}, "notes_on_the_results": {"caution": ["In these cells, as last relaxed in r²SCAN+rVV10 by our DFT code, boron has only two neighbours within 2 Å at 3 of 51 sites. The learned potential's fast quench often leaves such atoms, which a real glass needn't have. In r²SCAN+rVV10, cells with them typically have a harmonic mode at 1,800 to 2,100 cm⁻¹, which cells without them lack."]}, "run_times": ["r²SCAN+rVV10 relaxation, perturbation theory with a field and Allen–Feldman sums in our DFT code, 6 runs (99 to 101 atoms): 336 to 364 s each on 16 vCPUs (AMD EPYC)."]}